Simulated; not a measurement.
{"formula": "CoPdP", "space_group": "P4/nmm", "property": "phonon spectrum", "method": {"name": "harmonic phonons by finite displacements in r²SCAN", "program": "The DFT code for the forces and phonopy 4.13 for the interpolation, with our own scripts for the force constants and sums", "known_error": "In our tests on crystals that r²SCAN makes metals without moments, the entropy at 298 K was typically 2% from the measured one and at worst 13% too low (13 crystals), the highest optical frequency at Γ, without any longitudinal shift, typically 4% and at worst 14% (14), and the zone's boundary wasn't tested."}, "notes": ["The force constants are from frozen waves at 12 distinct wavevectors, on a superlattice that is at least 11 Å across.", "The electrons are smeared by 0.15 eV, which weakens any anomaly that comes from the Fermi surface.", "The sums over the modes are given whether or not the crystal survives to each temperature, and leave out anharmonicity, thermal expansion and the electrons' part.", "The k-points can move a metal's low modes far: in our tests a denser mesh raised one by half in one metal, and made a large imaginary one real in another.", "An instability that the Fermi surface causes between the calculated wavevectors could be missed, as could a weak one to a uniform strain.", "The Debye temperature is that of a Debye spectrum with the same mean frequency, and can lie far from the usual one, which rests on the sound waves.", "The dispersion's lines are in the reciprocal axes of the conventional cell, and run from Γ up to the wave that doubles the primitive cell. A point with * is interpolated, which is least sure for the lowest branches, and can make a real mode imaginary."], "structure": {"origin_choice": 2, "cell": {"a": 3.584, "c": 5.801}, "sites": [["Co", "2a", 0.75, 0.25, 0], ["Pd", "2c", 0.25, 0.25, 0.3808], ["P", "2c", 0.25, 0.25, 0.7806]], "relaxed_in": "r²SCAN", "starting_structure": "a calculated one from the Materials Project"}, "values": {"has_imaginary_modes": false, "highest_frequency_cm-1": 449, "optical_frequencies_at_gamma_cm-1": [65, 65, 131, 131, 146, 195, 208, 243, 243, 343, 343, 384, 384, 406, 449], "frequencies_at_zone_boundary_cm-1": {"Z": [46, 46, 62, 62, 134, 134, 136, 144, 181, 220, 245, 245, 344, 344, 382, 382, 429, 444], "M": [63, 63, 135, 135, 137, 137, 171, 171, 206, 206, 294, 294, 339, 339, 371, 371, 425, 425], "A": [69, 69, 124, 124, 135, 135, 158, 158, 206, 206, 298, 298, 345, 345, 372, 372, 423, 423], "R": [96, 96, 101, 101, 141, 141, 171, 171, 190, 190, 277, 277, 353, 353, 375, 375, 422, 422], "X": [96, 96, 100, 100, 127, 127, 186, 186, 195, 195, 273, 273, 354, 354, 373, 373, 416, 416]}, "dispersion_cm-1": {"(ζ, 0, 0)": {"ζ = 0": [0, 0, 0, 65, 65, 131, 131, 146, 195, 208, 243, 243, 343, 343, 384, 384, 406, 449], "ζ = 1/8*": [30, 34, 50, 80, 96, 128, 131, 146, 193, 209, 239, 258, 343, 357, 377, 381, 409, 444], "ζ = 1/4": [57, 60, 72, 117, 122, 129, 145, 157, 191, 215, 227, 283, 345, 364, 373, 380, 413, 433], "ζ = 3/8*": [78, 86, 90, 111, 125, 138, 155, 191, 193, 210, 238, 292, 348, 360, 363, 385, 414, 422], "ζ = 1/2": [96, 96, 100, 100, 127, 127, 186, 186, 195, 195, 273, 273, 354, 354, 373, 373, 416, 416]}, "(ζ, ζ, 0)": {"ζ = 0": [0, 0, 0, 65, 65, 131, 131, 146, 195, 208, 243, 243, 343, 343, 384, 384, 406, 449], "ζ = 1/8*": [38, 42, 65, 76, 124, 133, 134, 146, 189, 209, 253, 254, 345, 364, 371, 377, 412, 440], "ζ = 1/4": [53, 82, 102, 109, 116, 136, 144, 181, 210, 226, 263, 270, 343, 349, 367, 382, 420, 424], "ζ = 3/8*": [61, 78, 124, 125, 136, 142, 154, 175, 207, 232, 279, 283, 340, 353, 360, 376, 422, 424], "ζ = 1/2": [63, 63, 135, 135, 137, 137, 171, 171, 206, 206, 294, 294, 339, 339, 371, 371, 425, 425]}, "(0, 0, ζ)": {"ζ = 0": [0, 0, 0, 65, 65, 131, 131, 146, 195, 208, 243, 243, 343, 343, 384, 384, 406, 449], "ζ = 1/8*": [17, 17, 48, 65, 65, 131, 131, 145, 195, 210, 243, 243, 343, 343, 383, 383, 409, 449], "ζ = 1/4*": [31, 31, 64, 64, 90, 132, 132, 145, 192, 214, 244, 244, 343, 343, 383, 383, 416, 448], "ζ = 3/8*": [42, 42, 63, 63, 122, 133, 133, 144, 186, 219, 244, 244, 344, 344, 382, 382, 424, 446], "ζ = 1/2": [46, 46, 62, 62, 134, 134, 136, 144, 181, 220, 245, 245, 344, 344, 382, 382, 429, 444]}}, "density_of_states": {"bin_width_cm-1": 25, "percent_of_modes": [0, 1, 6, 8, 8, 15, 6, 4, 6, 4, 3, 5, 0, 6, 11, 5, 7, 4]}, "mean_frequency_cm-1": 232, "mean_frequency_by_element_cm-1": {"Co": 249, "Pd": 115, "P": 332}, "debye_temperature_of_the_mean_frequency_K": 446, "widest_gap_cm-1": 33, "branch_groups": [{"branches": 12, "range_cm-1": [0, 306], "kinetic_energy_percent": {"Pd": 50, "Co": 36, "P": 14}}, {"branches": 4, "range_cm-1": [339, 387], "kinetic_energy_percent": {"P": 66, "Co": 33}}, {"branches": 2, "range_cm-1": [406, 449], "kinetic_energy_percent": {"P": 81, "Co": 17}}], "zero_point_energy_meV_per_atom": 43.2, "vibrational_free_energy_meV_per_atom": {"50 K": 43, "100 K": 40, "200 K": 25, "298 K": 1, "600 K": -113, "1000 K": -324}, "vibrational_entropy_J_per_K_mol_atoms": {"50 K": 2.5, "100 K": 8.4, "200 K": 19.4, "298 K": 27.7, "600 K": 44.0, "1000 K": 56.5}, "isochoric_heat_capacity_J_per_K_mol_atoms": {"50 K": 5.3, "100 K": 12.1, "200 K": 19.4, "298 K": 22.0, "600 K": 24.2, "1000 K": 24.7}, "isochoric_specific_heat_at_298_K_J_per_g_K": 0.337, "mean_on_site_force_constant_N_per_m": {"Co": 246, "Pd": 96, "P": 218}, "rms_displacement_along_one_axis_at_298_K_Å": {"Co": 0.064, "Pd": 0.09, "P": 0.067}, "rms_displacement_along_one_axis_at_0_K_Å": {"Co": 0.037, "Pd": 0.04, "P": 0.044}, "rms_displacement_by_axis_at_298_K_Å": {"Co": {"c": 0.071, "perpendicular to c": 0.06}, "Pd": {"c": 0.07, "perpendicular to c": 0.099}, "P": {"c": 0.061, "perpendicular to c": 0.07}}}, "ground_state": {"method": "r²SCAN", "program": "dft", "energy_above_hull_meV_per_atom": 0, "magnetic_order": "none"}, "notes_on_the_results": {"notes": ["The zone's boundary is listed only where a wave doubles the cell. The softest mode there has 100% of its kinetic energy on Pd, and moves the atoms mostly perpendicular to c. Pd moves furthest."]}, "run_times": {"this_property": ["r²SCAN single point (6 atoms, 1,536 k-points): 19 s on 4 vCPUs (AMD EPYC).", "r²SCAN single point, 37 runs: from 18 s (6 atoms, 1,536 k-points) to 1.8 min (24 atoms, 384 k-points) on 16 vCPUs (AMD EPYC), summing to 39 min.", "phonopy, phonon spectrum and thermal properties from given force constants (6 atoms): 2 s on 4 vCPUs (Intel Xeon).", "phonopy, phonon density of states from given force constants (6 atoms): 2 s on 4 vCPUs (Intel Xeon).", "phonopy, phonon dispersion from given force constants (6 atoms): 2 s on 4 vCPUs (Intel Xeon).", "Together these used 10 vCPU-hours."]}}